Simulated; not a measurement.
{"formula": "Ag2ZnMnO4", "space_group": "P2/m", "property": "dielectric response", "method": {"name": "r²SCAN+U (U = 1.7 eV on Mn) finite displacements for the vibrations and the Born charges, by forces and Berry phases, and HSE06 perturbation theory for the electronic permittivity, at 0 K, in its magnetic order", "program": "dft", "known_error": "In our tests of this method on magnetic insulators in which HSE06 gave a value, most of them with a U, the electronic permittivity was typically 5% from the measured one (12 crystals, whose mean errors reached 10%), and the static one typically 7% (15, many measured at room temperature, whose mean errors reached 21%)."}, "notes": ["Perturbation theory here doesn't take r²SCAN with spin, so the electronic permittivity is HSE06's, on the same structure.", "The indices and the reflectance, at normal incidence, hold well below the gap and above the vibrations, and the polarisability is by Clausius and Mossotti's relation. A single permittivity is a mean over directions, and the single index and the reflectance follow from the mean electronic permittivity. The principal indices are listed lowest first, and the birefringence is their spread.", "Tensors have x along a and y in the plane of a and b, and a Born tensor is that of the atom at its site's listed position, with a row for each direction of the field. An element's sites are numbered in the structure's order.", "The listed frequencies are harmonic, at Γ and transverse, with each degenerate set given once. Stability away from Γ wasn't calculated.", "The remaining notes are on the crystal's structure and ground state.", "In our tests on oxides, the gap in r²SCAN with a U missed measured ones by 0.5 eV on average, and was about as often too wide as too narrow.", "r²SCAN+U can choose the wrong magnetic order, or give one to a crystal that really has none."], "caution": "Some of these results are doubtful; see the notes after them.", "values": {"static_permittivity": 11.8, "electronic_permittivity": 6.68, "ionic_permittivity": 5.16, "refractive_index": 2.58, "principal_refractive_indices": [2.463, 2.602, 2.683], "birefringence": 0.22, "reflectance_below_the_gap": 0.195, "electronic_polarisability_Å3_per_formula_unit": 15.0, "static_permittivity_tensor": [[12.6, 0, 0.86], [0, 14.4, 0], [0.86, 0, 8.51]], "electronic_permittivity_tensor": [[6.58, 0, 0.31], [0, 7.2, 0], [0.31, 0, 6.25]], "born_charges_e": [{"site": "Ag1", "mean": 1.03, "tensor": [[0.43, 0, 0.35], [0, 0.65, 0], [0.21, 0, 2.01]]}, {"site": "Ag2", "mean": 1.18, "tensor": [[0.96, 0, -0.09], [0, 0.76, 0], [-0.3, 0, 1.81]]}, {"site": "Zn", "mean": 2.32, "tensor": [[3.27, 0, -0.57], [0, 2.29, 0], [-0.29, 0, 1.4]]}, {"site": "Mn", "mean": 4.01, "tensor": [[3.69, 0, 0.88], [0, 5.8, 0], [1.0, 0, 2.55]]}, {"site": "O1", "mean": -2.12, "tensor": [[-2.73, 0, -0.52], [0, -1.51, 0], [-0.85, 0, -2.13]]}, {"site": "O2", "mean": -2.14, "tensor": [[-1.44, 0, 0.23], [0, -3.24, 0], [0.54, 0, -1.75]]}], "infrared_active_frequencies_cm-1": [77, 82, 82, 108, 130, 161, 178, 287, 317, 380, 437, 443, 464, 583, 610], "permittivity_that_each_adds": [0.01, 0.12, 0.04, 0.02, 0.11, 0.05, 0.07, 0.85, 0.05, 1.18, 0.14, 1.11, 0.69, 0.49, 0.24], "other_optical_frequencies_cm-1": [301, 304, 440, 502, 544, 640], "highest_polar_longitudinal_frequency_cm-1": 679}, "structure": {"cell": {"a": 5.283, "b": 2.961, "c": 6.43, "beta": 106.79}, "sites": [["Ag", "1a", 0, 0, 0], ["Ag", "1e", 0.5, 0.5, 0], ["Zn", "1f", 0, 0.5, 0.5], ["Mn", "1g", 0.5, 0, 0.5], ["O", "2m", 0.136, 0, 0.3385], ["O", "2n", 0.4173, 0.5, 0.6634]], "relaxed_in": "r²SCAN+U (U = 1.7 eV on Mn)", "starting_structure": "a calculated one, made by putting other elements into a structure from the Materials Project or the Crystallography Open Database and relaxing it with the learned potential PET-OMat"}, "ground_state": {"method": "r²SCAN+U", "program": "dft", "energy_above_hull_meV_per_atom": 0, "magnetic_order": "antiferromagnetic"}, "notes_on_the_results": {"notes": ["Of the 5.16 that the ions add to the mean permittivity, 1.18 comes from the vibration at 380 cm⁻¹ (kinetic energy 77% O, 13% Mn and 10% Zn), 1.11 from that at 443 cm⁻¹ (79% O and 20% Mn) and 0.85 from that at 287 cm⁻¹ (51% Zn, 27% O and 12% Mn). The lowest vibration that adds 0.1 or more is at 82 cm⁻¹ (50% Ag, 22% Zn, 15% Mn and 13% O), and adds 0.12. The polar vibrations' mean frequency, weighted by what each adds and taken over inverse squares, is 279 cm⁻¹.", "The lowest optical vibration's kinetic energy is 97% Ag, and the highest one's 100% O.", "Where the gap without exact exchange is narrow or closed, as it is here, HSE06's electronic permittivity can be far off.", "The structure's symmetry forbids piezoelectricity.", "For comparison, the crystal was relaxed again and calculated wholly in PBEsol, with a U of 3.9 eV on Mn. Its volume there is 0.7% smaller. Its gap on the k-mesh is then 0.29 eV. That gives a mean electronic permittivity of 10.95 and a static one of 15.6, with the lowest vibration at 79 cm⁻¹. That relaxation, and any run in PBEsol with phonons or Berry phases, count in this record's times, but not in its values."]}, "run_times": {"this_property": ["r²SCAN+U finite-difference Γ-point phonons with their ground state (16 atoms, 120 k-points, spin-polarised): 6.3 min on 16 vCPUs (AMD EPYC).", "r²SCAN+U single point with Berry-phase polarisation, 17 runs (16 atoms, 312 k-points, spin-polarised): 19 to 70 s each on 16 vCPUs, summing to 13 min.", "HSE06 single point (16 atoms, 42 k-points, spin-polarised): 41 s on 16 vCPUs (AMD EPYC).", "HSE06 DFPT permittivity and Born charges with their ground state (16 atoms, 42 k-points, further k-points of its own for the field's response, spin-polarised): 12 min on 32 vCPUs (Intel Xeon).", "PBEsol+U single point, 13 runs (16 atoms, spin-polarised): from 6 s (30 k-points, light settings) to 45 s (240 k-points) on 4 vCPUs, summing to 3.8 min.", "PBEsol+U single point (16 atoms, 192 k-points, spin-polarised): 15 s on 16 vCPUs (AMD EPYC).", "PBEsol+U search for the lowest filling of the orbitals, 2 runs (16 atoms, 18 k-points, spin-polarised, light settings): 9 s each on 4 vCPUs.", "PBEsol+U relaxation (16 atoms, 96 k-points, spin-polarised, 6 steps): 11 s on 16 vCPUs (AMD EPYC).", "PBEsol+U single point with band energies (16 atoms, 192 k-points, bands at 205 k-points, spin-polarised): 4 s on one H100 GPU.", "PBEsol+U single point with band energies (16 atoms, 192 k-points, bands at 57 k-points, spin-polarised): 13 s on 16 vCPUs (AMD EPYC).", "PBEsol+U single point with band energies (16 atoms, 192 k-points, bands at 17 k-points, spin-polarised): 25 s on 4 vCPUs (Intel Xeon 6975P-C).", "PBEsol+U DFPT Γ-point phonons, permittivity and Born charges with their ground state (16 atoms, 192 k-points, further k-points of its own for the field's response, spin-polarised): 3.9 min on 16 vCPUs (AMD EPYC).", "Together these used 14 vCPU-hours and 4 s of an H100."]}}